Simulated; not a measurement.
{"formula": "Ti2V4As3N3", "space_group": "C2/c", "property": "relaxed structure and formation energy", "method": {"name": "r²SCAN", "program": "dft", "known_error": "On magnetic metals in our tests, it missed measured formation enthalpies by 0.08 eV per atom and volumes by 2% on average. Its competing phases and elements may have used any of our builds. Put on one zero, their energies agreed within 0.13 meV per atom in nine of ten, but about one magnetic run in fifty ended in another state."}, "notes": ["A learned potential took the relaxation's first steps, and DFT finished it. No distortion of lower symmetry was looked for, except any that an order of spins or orbitals brings, so the crystal may be unstable against one.", "The hull is built from a list of measured and predicted phases of these elements, in the same method. Most of those were relaxed by a learned potential and then loosely by DFT, which in a few left the potential's cell as it was.", "In our tests the cohesive energies of 22 transition metals missed by 0.4 eV per atom on average, and a compound carries its elements' errors in proportion.", "The states at the Fermi level are averaged over about 0.1 eV.", "A label such as V1 counts that element's sites, in the structure's order.", "Our list of phases has no other structure of this formula, so none was compared.", "r²SCAN can give a metal moments that are too large, or that the real one lacks, and can choose the wrong order."], "values": {"formation_energy_eV_per_atom": -1.076, "energy_above_hull_meV_per_atom": 126, "cohesive_energy_eV_per_atom": 5.33, "band_gap_eV": 0.0, "states_at_fermi_level_per_eV_per_atom": 0.42, "unenhanced_sommerfeld_coefficient_mJ_per_K2_per_mol_of_atoms": 0.98, "density_g_per_cm3": 6.43, "volume_Å3_per_atom": 12.19, "magnetic_order": "antiferromagnetic", "kind_of_order_is_decided_in_this_method": true, "net_moment_μB_per_formula_unit": 0.0, "dimensions_of_bonding": 3, "is_polar": false, "nearest_neighbours_Å": {"V–N": 2.07, "Ti–N": 2.1, "V–As": 2.56}, "neighbours": {"Ti": "3 N (2 at 2.10 and 1 at 2.11 Å), 3 As (2 at 2.58 and 1 at 2.59 Å), 8 V at 2.78 to 3.18 Å and 1 Ti at 2.89 Å [TiN₃As₃ octahedron, angles 79 to 96°]", "V1 and V2": "3 N at 2.07 to 2.08 Å, 3 As at 2.56 to 2.59 Å, 5 V (2 at 2.67 and 3 at 3.11 to 3.18 Å) and 4 Ti at 2.78 to 3.18 Å [VN₃As₃ octahedron, angles 73 to 100°]", "As1 and As2": "4 V at 2.56 to 2.59 Å, 2 Ti at 2.58 to 2.59 Å and 4 As at 3.06 to 3.07 Å", "N1 and N2": "4 V at 2.07 to 2.08 Å and 2 Ti at 2.10 to 2.11 Å"}, "lowest_mixture_of_other_formulas": [{"formula": "VAs", "space_group": "Cmcm", "share_of_atoms": 0.5, "formation_energy_eV_per_atom": -0.658, "structure_is_from": "the Materials Project"}, {"formula": "TiN", "space_group": "Fm-3m", "share_of_atoms": 0.333, "formation_energy_eV_per_atom": -1.943, "structure_is_from": "the Materials Project"}, {"formula": "VN", "space_group": "P-6m2", "share_of_atoms": 0.167, "formation_energy_eV_per_atom": -1.355, "structure_is_from": "the Materials Project"}], "energy_above_that_mixture_meV_per_atom": 126}, "structure": {"cell": {"a": 9.403, "b": 5.436, "c": 11.868, "beta": 105.35}, "sites": [["Ti", "8f", 0.0529, 0.0846, 0.9032], ["V", "8f", 0.1125, 0.4213, 0.0868], ["V", "8f", 0.2185, 0.414, 0.4134], ["As", "4e", 0, 0.5678, 0.25], ["As", "8f", 0.1742, 0.0917, 0.2496], ["N", "4c", 0.25, 0.25, 0], ["N", "8f", 0.0808, 0.2429, 0.5001]], "relaxed_in": "r²SCAN", "before_relaxation": {"source": "a calculated one from the Open Quantum Materials Database", "space_group": "C2/c", "cell": {"a": 9.337, "b": 5.4, "c": 11.909, "beta": 105.2}, "sites": [["Ti", "8f", 0.0528, 0.0844, 0.9033], ["V", "8f", 0.1125, 0.4223, 0.0849], ["V", "8f", 0.2191, 0.4128, 0.4155], ["As", "4e", 0, 0.5654, 0.25], ["As", "8f", 0.1755, 0.0927, 0.2496], ["N", "4c", 0.25, 0.25, 0], ["N", "8f", 0.0814, 0.2458, 0.5]]}}, "notes_on_the_results": {"notes": ["Through its 3 As and 3 N, Ti shares a face with 1 Ti, edges with 1 Ti and 8 V, and corners with 1 Ti (Ti–N–Ti 180°) and 8 V. Through its 3 As and 3 N, each V shares a face with 1 V, edges with 4 Ti and 5 V, and corners with 4 Ti and 5 V (V–N/As–V 142 to 180°).", "The formation energy is relative to ω-Ti (lower in r²SCAN than its usual form), bcc V, black As (not its usual form) and N₂ molecules."]}, "run_times": {"relaxation_and_ground_state": ["The learned potential PET-OMat, first guess at the structure, which DFT may not use (24 atoms): 7 s on 4 vCPUs (Intel Xeon).", "r²SCAN single point, 2 runs (24 atoms, 36 k-points, spin-polarised): 35 to 46 s each on 4 vCPUs (Intel Xeon).", "r²SCAN single point, 56 runs: from 19 s (24 atoms, 180 k-points, light settings) to 3.0 min (24 atoms, 180 k-points, spin-polarised, light settings) on 16 vCPUs (Intel Xeon), summing to 99 min.", "r²SCAN relaxation, 7 runs (24 atoms, spin-polarised): from 55 s (144 k-points, 6 steps) to 6.7 min (288 k-points, 12 steps) on 16 vCPUs (Intel Xeon), summing to 24 min.", "r²SCAN single point, 2 runs (spin-polarised, light settings): 3.8 min (48 atoms, 90 k-points) and 13 min (24 atoms, 180 k-points) on 16 vCPUs (Intel Xeon).", "r²SCAN single point with band energies (24 atoms, 288 k-points, bands at 219 k-points, spin-polarised): 4.0 min on 16 vCPUs (Intel Xeon).", "Together these used 39 vCPU-hours."]}}